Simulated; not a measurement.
{"formula": "Y3Cu3Sb4", "space_group": "I-43d", "property": "band gap under pressure", "method": {"name": "r²SCAN, from cells of slightly less and more volume with the shape and atoms relaxed, at 0 K", "program": "dft", "known_error": "In our tests of r²SCAN on nine mostly stiff crystals without moments, the gap's dE/d ln V was on average 1.0 eV from the measured one and its dE/dP 7 meV per GPa, though a soft crystal's error per GPa can be many times that."}, "notes": ["The slopes leave out spin–orbit coupling, which can change them."], "caution": "Some of these results are doubtful; see the notes after them.", "values": {"gap_slope_with_pressure_meV_per_GPa": 0.6, "gap_slope_with_log_volume_eV": -0.05, "least_direct_gap_slope_with_log_volume_eV": -0.67, "hydrostatic_bulk_modulus_GPa": 82.2}, "structure": {"cell": {"a": 9.569}, "sites": [["Y", "12a", 0.375, 0, 0.25], ["Cu", "12b", 0.875, 0, 0.25], ["Sb", "16c", 0.0782, 0.0782, 0.0782]], "relaxed_in": "r²SCAN", "starting_structure": "a calculated one from the Materials Project"}, "ground_state": {"method": "r²SCAN", "program": "dft", "energy_above_hull_meV_per_atom": 8, "band_gap_eV": 0.44, "band_gap_with_spin_orbit_eV": 0.35, "magnetic_order": "none"}, "notes_on_the_results": {"notes": ["With 2% less and more volume (steps of 0.02 in ln V), and the shape and atoms relaxed, the pressure changes by +1.71 and −1.57 GPa, which is a bulk modulus of 82.2 GPa.", "The r²SCAN gap changes by +1 meV when squeezed and by −1 meV when stretched, so dE/d ln V is −0.05 eV and dE/dP is 0.6 meV per GPa.", "The least direct gap changes by +14 meV when squeezed and by −12 meV when stretched, so its dE/d ln V is −0.67 eV and its dE/dP is 8.1 meV per GPa.", "A slope of under 1 eV in the volume is within the method's error, so even its sign is unsure.", "The remaining notes are on the crystal's structure and ground state.", "In r²SCAN, a gap as narrow as this crystal's is often half the real one, or less."]}, "run_times": {"this_property": ["r²SCAN relaxation in a fixed cell, 3 runs (20 atoms, 5×5×5 k-mesh): from 11 s (1 step) to 17 s (2 steps) on 16 vCPUs (AMD EPYC), summing to 43 s.", "r²SCAN single point with band energies, 3 runs (20 atoms, 4×4×4 k-mesh): from 23 s (bands at 9 k-points) to 45 s (bands at 10 k-points) on 4 vCPUs, summing to 96 s.", "Together these used 18 vCPU-minutes."]}}